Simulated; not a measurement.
{"formula": "Sr5Au4Ge", "space_group": "P4/mmm", "property": "electric field gradients and quadrupole couplings", "method": {"name": "r²SCAN", "program": "dft", "known_error": "These runs use's own PAW data, which differ from the ground state's."}, "notes": ["The gradients are for atoms at rest. Vzz is the tensor's principal value of largest size. A coupling is the size of eQVzz/h, for the isotope's tabulated quadrupole moment Q (Stone, IAEA, INDC(NDS)-0833, 2021). A site's number counts its element's sites in the structure's order.", "Spin–orbit coupling is left out, which can move the gradients at and beside Au. In our tests it moved some heavy elements' by next to nothing, and Bi's in Bi₂Se₃ by over half."], "caution": "Some of these results are doubtful; see the notes after them.", "values": {"sites": {"Sr1": {"Vzz_1e21_V_per_m2": 0.29, "asymmetry": 0.0, "isotope": "87Sr", "quadrupole_coupling_size_MHz": 2.11, "highest_NQR_line_MHz": 0.351}, "Sr2": {"Vzz_1e21_V_per_m2": -0.97, "asymmetry": 0.0, "isotope": "87Sr", "quadrupole_coupling_size_MHz": 7.14, "highest_NQR_line_MHz": 1.19}, "Sr3": {"Vzz_1e21_V_per_m2": -0.41, "asymmetry": 0.0, "isotope": "87Sr", "quadrupole_coupling_size_MHz": 3.02, "highest_NQR_line_MHz": 0.503}, "Au1": {"Vzz_1e21_V_per_m2": 3.66, "asymmetry": 0.0, "Vzz_axis": "along c", "isotope": "197Au", "quadrupole_coupling_size_MHz": 48.4, "highest_NQR_line_MHz": 24.2}, "Au2": {"Vzz_1e21_V_per_m2": 2.77, "asymmetry": 0.0, "Vzz_axis": "along c", "isotope": "197Au", "quadrupole_coupling_size_MHz": 36.6, "highest_NQR_line_MHz": 18.3}, "Ge": {"Vzz_1e21_V_per_m2": -9.65, "asymmetry": 0.0, "isotope": "73Ge", "quadrupole_coupling_size_MHz": 45.7, "highest_NQR_line_MHz": 7.62}}}, "structure": {"cell": {"a": 3.799, "c": 19.255}, "sites": [["Sr", "1a", 0, 0, 0], ["Sr", "2g", 0, 0, 0.1986], ["Sr", "2g", 0, 0, 0.3999], ["Au", "2h", 0.5, 0.5, 0.0977], ["Au", "2h", 0.5, 0.5, 0.2962], ["Ge", "1d", 0.5, 0.5, 0.5]], "relaxed_in": "r²SCAN", "starting_structure": "a guess, made by putting other elements into a known structure and scaling its cell"}, "ground_state": {"method": "r²SCAN", "program": "dft", "energy_above_hull_meV_per_atom": 82, "magnetic_order": "none"}, "notes_on_the_results": {"notes": ["At Au1, a coarser mesh of k-points changes the gradient by 18%.", "At Au2, a coarser mesh of k-points changes the gradient by 16%.", "By Löwdin's projections in the DFT code, Au1's d orbitals hold 9.71 electrons, and dxy + dx²−y² − (dxz + dyz)/2 − dz² is 0.00, with z along the axis of Vzz; Au2's d orbitals hold 9.72 electrons, and dxy + dx²−y² − (dxz + dyz)/2 − dz² is 0.00, with z along the axis of Vzz. These counts move charge from anions to cations, so they compare only between sites with like neighbours, and to about 0.03 electron. A positive imbalance makes Vzz more positive, but uneven p orbitals, which aren't counted, often outweigh it.", "The gradient at Au1 and Au2 is less sure than the known error says. Those of linear gold(I) were 11 to 38% too small, and those of square-planar gold(III) up to 1.9 mm/s off, most of all where the measured one is near zero.", "At Sr1, Sr2, Sr3 and Ge, a coarser mesh of k-points may change the gradient by up to a quarter, or by 0.04 × 10²¹ V/m² where it is small."]}, "run_times": {"this_property": ["r²SCAN single point with electric field gradients (10 atoms, 1,350 k-points): 2.7 min on 4 vCPUs (Intel Xeon).", "r²SCAN single point with electric field gradients on a coarser k-mesh as a check (10 atoms, 676 k-points): 65 s on 4 vCPUs (Intel Xeon).", "r²SCAN single point (10 atoms, 324 k-points): 29 s on 4 vCPUs (AMD EPYC).", "Together these used 17 vCPU-minutes."]}}